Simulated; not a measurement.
{"step": "AlCl3* → AlCl2* + Cl*", "face": "Al₃Sc(111)", "about": "Part of a network of reactions for the thermal atomic layer deposition of Al3Sc on itself. The slab was cut from the crystal at rev-vdW-DF2's lattice (a = 4.094 Å), and is 7.3 Å thick, with its lowest 50% of atoms held and Al and Sc outermost. In rev-vdW-DF2 it had the lowest surface energy of 9 endings of 5 low-index faces that aren't polar, each in its smallest cell, at chemical potentials midway between those of the film's equilibria with its two neighbouring solids. In rev-vdW-DF2's tests of this slab with Cl, CO and an adatom, a finer k-mesh than the energies' moved an energy of adsorption by up to 0.03 eV (2.3%), a wider cell (where the site was the same) by 0.04 eV (2.8%), and more held layers by 0.11 eV (7.6%), where the percentages are of those energies' mean size.", "method": "Plane-wave PAW DFT in our DFT code. rev-vdW-DF2 made the structures and vibrations, from starts that learned potentials proposed, and r²SCAN+rVV10, optB88-vdW and RPBE are single points on those structures. optB88-vdW is close kin to rev-vdW-DF2, so their agreement shows little, and RPBE has no dispersion, so it binds large fragments too weakly. A star marks what is adsorbed. Each fragment is alone in its cell on a clean face, where a film that grows is crowded and rough. Energies are electronic, with no zero-point energy unless they say so. The slab is Al48Sc16, with its lowest 32 atoms held, in a cell of 1.16 nm² by 25 Å, with a dipole correction. Its k-mesh is 2×2 shifted for structures and 3×3 shifted for energies, which are extrapolated from a Gaussian smearing of 0.2 eV. Each energy had a search for lower electronic states. rev-vdW-DF2's also tested for a magnet, and the other methods have spin only where it found one. Wavenumbers are with the slab held still, so by the reduced mass the stretch of a bond to one of its atoms is too low, by up to about half where that atom is much the lighter. Reactants and products are each at their lowest found, and apart, from runs that aren't among those timed here. For a metal complex that any cycle doses, a whole silane, H2, O2, O3 and N2O, that is only among the forms in which it lands from the gas. Free molecules and solids were relaxed in rev-vdW-DF2 too, in cells and meshes of their own, and each method has one cutoff for them and the slab. Atoms count as bonded within 1.22 times the sum of their covalent radii plus 0.1 Å, and hollows of different stacking aren't told apart.", "search": "The learned potential PET-MAD began 18 scans and 40 guesses with the bonds half made, and refined the lowest, which it also tried at 24 other places. Another learned potential climbed from 32 copies of the lowest tops. DFT tried 4 of the lowest paths, and a lower one may exist. Moves between sites and conformers are taken to be faster than the step. One calculator jumped between all these structures, which is the likely cause of any warning on its trajectory's energy.", "known_errors": ["Against 15 barriers of small molecules on Ru, Rh, Ir and NiAl, derived from measurements (three are those of functionals that match molecular beams, one of them RPBE), the mean absolute error was 0.41 eV (46% of the mean size) in rev-vdW-DF2, 0.50 (55%) in r²SCAN+rVV10, 0.35 (39%) in optB88-vdW and 0.16 (18%) in RPBE. On average rev-vdW-DF2 put the 7 from the gas 0.56 eV (77%) too low, the 5 splittings on the surface 0.29 eV (31%) too low and the 3 recombinations 0.28 eV (22%) too high. In rev-vdW-DF2, 29 differences between them of over 0.2 eV (0.87 on average) were 58% off, and 86% had the right sign. So rev-vdW-DF2 missed our pass mark (0.2 eV and 25%, with differences under 50% off and 85% right in sign). RPBE met it. Trends between faces are barely tested. No measured case had a halogen, a precursor or a large ligand, or was on Mo or a silicide.", "In all 26 whole reactions that were checked against tabulated enthalpies (of metal halides, carbonyls and RuO₄), all four methods put the way from the gaseous precursor to the film too far uphill, by a mean 1.6 to 1.9 eV a molecule (47% to 57% of the mean size). Their spread doesn't show this error, and how it's shared among the steps is unknown.", "A random 162 steps were searched again on PET-MAD alone, about three times as hard and from another seed. In rev-vdW-DF2 its top was over 0.1 eV lower (about 14% of a typical barrier) in 24, and that much higher in 11. Only 10 of the lower ones were converged saddles that lead to the products, and those were at most 0.5 eV lower.", "As a test of the program alone, VASP made r²SCAN+rVV10 single points on the same structures for 1099 steps of smaller fragments without spin. Its barriers differed from our DFT code's by a mean 0.004 eV (0.6% of their mean size), and by at most 0.03."], "outcome": "The top is a saddle that was converged on DFT's forces, with a negative curvature along its mode. DFT relaxations from its two sides gave the structures before and after it. Those could stop at 0.05 eV/Å, so either may be a shelf and no true minimum.", "top_above_the_reactants_eV": {"rev-vdW-DF2": 0.08, "r²SCAN+rVV10": 0.13, "optB88-vdW": 0.09, "RPBE": 0.12, "range": "0.05 eV, 48% of their mean size (0.05 eV without RPBE)"}, "top_above_the_free_molecule_eV": {"rev-vdW-DF2": -1.72, "r²SCAN+rVV10": -1.72, "optB88-vdW": -1.75, "RPBE": -0.78, "range": "0.97 eV, 65% of their mean size (0.03 eV without RPBE)", "signs": "agree"}, "reaction_energy_eV": {"rev-vdW-DF2": -0.23, "r²SCAN+rVV10": -0.25, "optB88-vdW": -0.21, "RPBE": -0.23, "range": "0.04 eV, 17% of their mean size (0.04 eV without RPBE)", "signs": "agree"}, "rates": {"about": "By transition-state theory, at kT/h over the highest in free energy of the top and the two sides, with no tunnelling, diffusion or count of equivalent paths. Where two fragments meet, a constant is per site, and is to be multiplied by both coverages. The adsorbate's atoms vibrate harmonically on a rigid slab, with imaginary modes and those under 50 cm⁻¹ raised to that, which understates the entropy of what is loosely bound.", "°C": [200, 300, 400], "forward": {"rev-vdW-DF2_zero_point_change_to_the_top_eV": -0.01, "rev-vdW-DF2_prefactor_over_the_top_at_300_°C_per_s": "3.3e+12", "log10_rate_constant_per_s": {"rev-vdW-DF2": [11.8, 11.9, 12.0], "r²SCAN+rVV10": [11.3, 11.5, 11.7], "optB88-vdW": [11.6, 11.8, 11.9], "RPBE": [11.3, 11.5, 11.7], "range": [0.5, 0.4, 0.3], "range_without_RPBE": [0.5, 0.4, 0.3]}}, "backward": {"rev-vdW-DF2_zero_point_change_to_the_top_eV": -0.01, "rev-vdW-DF2_prefactor_over_the_top_at_300_°C_per_s": "2.9e+12", "log10_rate_constant_per_s": {"rev-vdW-DF2": [9.2, 9.8, 10.2], "r²SCAN+rVV10": [8.5, 9.2, 9.7], "optB88-vdW": [9.2, 9.8, 10.2], "RPBE": [8.7, 9.4, 9.8], "range": [0.7, 0.6, 0.5], "range_without_RPBE": [0.7, 0.6, 0.5]}}, "from_the_gas": {"about": "Of an ideal gas that is trapped at every collision, and then either leaves or takes this step, on 15 sites a nm².", "collisions_per_site_and_s_at_10_Pa": [7000.0, 6400.0, 5900.0], "log10_chance_per_collision": {"rev-vdW-DF2": [0.0, 0.0, 0.0], "r²SCAN+rVV10": [0.0, 0.0, 0.0], "optB88-vdW": [0.0, 0.0, 0.0], "RPBE": [0.0, 0.0, 0.0], "range": [0.0, 0.0, 0.0], "range_without_RPBE": [0.0, 0.0, 0.0]}}}, "in_rev-vdW-DF2": {"apart": {"AlCl3*": "Al to 2 Al and 1 Sc; Cl to 1 Al and 1 Sc; Cl to 1 Sc", "AlCl2*": "Al to 2 Al and 1 Sc; Cl to 1 Sc", "Cl*": "Cl to 1 Al and 1 Sc"}, "along_the_path": {"before": {"eV_against_the_top_on_the_structures_mesh": -0.09, "parting_Al1–Cl2_Å": 2.35, "bonded": "Al to 2 Al and 1 Sc; Cl to 1 Al and 1 Sc; Cl to 1 Sc"}, "top": {"eV_against_the_top_on_the_structures_mesh": 0.0, "parting_Al1–Cl2_Å": 2.91, "bonded": "Al to 2 Al and 1 Sc; Cl to 1 Al and 1 Sc; Cl to 1 Sc"}, "after": {"eV_against_the_top_on_the_structures_mesh": -0.05, "parting_Al1–Cl2_Å": 3.43, "bonded": "Al to 2 Al and 1 Sc; Cl to 1 Al and 1 Sc; Cl to 1 Sc"}}, "at_the_top": {"bonds_to_the_slab_Å": {"Al1–Al(s)": [2.61, 2.98], "Al1–Sc(s)": [2.97], "Cl2–Sc(s)": [2.53], "Cl2–Al(s)": [2.8], "Cl4–Sc(s)": [2.67]}, "own_bonds_Å": {"Al1–Cl3": 2.12, "Al1–Cl4": 2.23}, "bader_charge_e": -1.25, "bader_charges_e": {"Al1": 1.14, "Cl2": -0.77, "Cl3": -0.79, "Cl4": -0.82}, "work_function_eV": {"clean": 4.43, "with_it": 5.01}, "d_band_centre_of_the_bonded_atoms_when_clean_eV": 1.95, "largest_move_of_a_slab_atom_Å": 0.19, "wavenumbers_cm-1": "36i 42 54 55 76 88 103 153 189 218 369 513", "structure_Å": "Al1 0.00 0.00 2.14; Cl2 1.86 -2.23 1.99; Cl3 -0.74 -0.90 3.91; Cl4 0.51 2.12 2.64; Sc(s) 0.32 2.02 -0.02; Al(s) -1.21 -0.52 -0.11; Al(s) 1.83 -0.38 -0.18; Sc(s) 3.16 -2.96 -0.06; Al(s) 0.20 -3.06 -0.12"}}, "run_times": ["a search for a fragment's poses with the learned potential PET-MAD (68 atoms): 628 s on 16 vCPUs (AMD EPYC).", "a search for a step's saddles with the learned potential PET-MAD (68 atoms): 484 s on 16 vCPUs (AMD EPYC).", "rev-vdW-DF2 search for a saddle and its ends in our DFT code, with the learned potential PET-MAD choosing the steps, 2 runs (68 atoms): 261 to 402 s each on 16 vCPUs (AMD EPYC).", "rev-vdW-DF2 relaxation of a slab in our DFT code (64 atoms): 17 s on 16 vCPUs (AMD EPYC).", "rev-vdW-DF2 single point on a slab in our DFT code, with a search for lower electronic states, 3 runs (64 to 68 atoms): 14 to 159 s each on 16 vCPUs (AMD EPYC).", "r²SCAN+rVV10 single point on a slab in our DFT code, with a search for lower electronic states, 2 runs (64 to 68 atoms): 59 to 109 s each on 16 vCPUs (AMD EPYC).", "optB88-vdW single point on a slab in our DFT code, with a search for lower electronic states, 2 runs (64 to 68 atoms): 23 to 41 s each on 16 vCPUs (AMD EPYC).", "RPBE single point on a slab in our DFT code, with a search for lower electronic states, 2 runs (64 to 68 atoms): 12 to 26 s each on 16 vCPUs (AMD EPYC).", "searches for saddles and their ends with a learned potential, and not DFT (68 atoms): 21 s on one shared H100.", "rev-vdW-DF2 force constants of an adsorbate by finite differences in our DFT code (68 atoms): 180 s on 16 vCPUs (AMD EPYC)."]}